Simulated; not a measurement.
{"formula": "KNaTlI3", "space_group": "P2_1/m", "property": "electric field gradients and quadrupole couplings", "method": {"name": "r²SCAN+rVV10", "program": "dft", "known_error": "In our tests on 74 crystals, 83 quadrupole couplings of various elements lay typically 10% from the measured ones, and within 25% four times in five, though small ones can be far off."}, "notes": ["The gradients are for atoms at rest. Vzz is the tensor's principal value of largest size. A coupling is the size of eQVzz/h, for the isotope's tabulated quadrupole moment Q (Stone, IAEA, INDC(NDS)-0833, 2021). A site's number counts its element's sites in the structure's order.", "Spin–orbit coupling is left out, which can move the gradients at and beside Tl and I. In our tests it moved some heavy elements' by next to nothing, and Bi's in Bi₂Se₃ by over half.", "We haven't compared a gradient at Tl with measurement, so the known error doesn't cover it.", "The remaining notes are on the crystal's structure and ground state.", "Without spin–orbit coupling, the gap in r²SCAN+rVV10 of a halide of Tl or Pb is typically about 10% too narrow.", "With spin–orbit coupling a gap in r²SCAN+rVV10 is usually too narrow, so it needn't be nearer the real one than the gap without."], "caution": "Some of these results are doubtful; see the notes after them.", "structure": {"cell": {"a": 9.006, "b": 5.149, "c": 10.967, "beta": 109.73}, "sites": [["K", "2e", 0.1992, 0.25, 0.2444], ["Na", "2e", 0.1644, 0.25, 0.6313], ["Tl", "2e", 0.6491, 0.25, 0.1121], ["I", "2e", 0.1016, 0.25, 0.8918], ["I", "2e", 0.5482, 0.25, 0.7887], ["I", "2e", 0.7912, 0.25, 0.499]], "relaxed_in": "r²SCAN+rVV10", "starting_structure": "a calculated one from the Alexandria database"}, "values": {"sites": {"K": {"Vzz_1e21_V_per_m2": -0.8, "asymmetry": 0.09, "isotope": "39K", "quadrupole_coupling_size_MHz": 1.17, "highest_NQR_line_MHz": 0.584}, "Na": {"Vzz_1e21_V_per_m2": 0.154, "asymmetry": 0.5, "isotope": "23Na", "quadrupole_coupling_size_MHz": 0.387, "highest_NQR_line_MHz": 0.201}, "Tl": {"Vzz_1e21_V_per_m2": 6.75, "asymmetry": 0.0}, "I1": {"Vzz_1e21_V_per_m2": -6.1, "asymmetry": 0.92, "Vzz_axis": "at 54° to its shortest bond (to Na)", "isotope": "127I", "quadrupole_coupling_size_MHz": 101, "highest_NQR_line_MHz": 27.2}, "I2": {"Vzz_1e21_V_per_m2": 4.68, "asymmetry": 0.34, "Vzz_axis": "at 89° to its shortest bond (to Na)", "isotope": "127I", "quadrupole_coupling_size_MHz": 77.8, "highest_NQR_line_MHz": 22.9}, "I3": {"Vzz_1e21_V_per_m2": -7.73, "asymmetry": 0.41, "Vzz_axis": "towards a neighbouring Na", "isotope": "127I", "quadrupole_coupling_size_MHz": 129, "highest_NQR_line_MHz": 37.4}}}, "ground_state": {"method": "r²SCAN+rVV10", "program": "dft", "energy_above_hull_meV_per_atom": 74, "magnetic_order": "none"}, "notes_on_the_results": {"notes": ["By Löwdin's projections, I1's p orbital along the axis of Vzz holds 1.89 electrons, and the two across it 1.81 each on average; I2's p orbital along the axis of Vzz holds 1.77 electrons, and the two across it 1.84 each on average; I3's p orbital along the axis of Vzz holds 1.92 electrons, and the two across it 1.88 each on average. These counts move charge from anions to cations, so they compare only between sites with like neighbours, and to about 0.03 electron. In our tests an imbalance of under 0.2 electron followed the gradient poorly.", "Where the asymmetry is near 1, Vzz's sign and axis say little.", "The remaining notes are on the crystal's structure and ground state.", "The crystal's relaxation moved far from the starting structure."]}, "run_times": {"this_property": ["r²SCAN+rVV10 single point with electric field gradients (12 atoms, 96 k-points): 15 s on 16 vCPUs (Intel Xeon).", "r²SCAN+rVV10 single point (12 atoms, 96 k-points): 22 s on 16 vCPUs (Intel Xeon).", "Together these used 9.9 vCPU-minutes."]}}